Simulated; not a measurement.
{"formula": "Ba2Ag2AsP", "space_group": "P-6m2", "property": "phonon spectrum", "method": {"name": "harmonic phonons by finite displacements in r²SCAN+rVV10", "program": "The DFT code for the forces and phonopy 4.13 for the interpolation, with our own scripts for the force constants and sums", "known_error": "In our tests of r²SCAN on insulators without moments, the highest optical frequency at Γ, without any longitudinal shift, was typically 1.3% from the measured one (91 crystals) and the entropy at 298 K 1.2% (62), with nine in ten within about 6 and 4%, but one soft polar mode was 30% too low."}, "notes": ["The force constants are from frozen waves at 4 distinct wavevectors, on a superlattice that is at least 9 Å across.", "The LO–TO splitting is from Born charges and ε∞ found by perturbation theory with r²SCAN.", "The optical frequencies at Γ are without the shift of the longitudinal modes.", "On a superlattice under 10 Å across the displacements may be off by 5% or more, since it has few of the long waves on which they rest.", "The sums over the modes are given whether or not the crystal survives to each temperature, and leave out anharmonicity and thermal expansion.", "An instability between the calculated wavevectors could be missed, as could a weak one to a uniform strain.", "The Debye temperature is that of a Debye spectrum with the same mean frequency, and can lie far from the usual one, which rests on the sound waves.", "The dispersion's lines are in the reciprocal axes of the conventional cell, and run from Γ up to the wave that doubles the primitive cell. A point with * is interpolated, which is least sure for the lowest branches, and can make a real mode imaginary. At ζ = 0 the longitudinal modes have their shift for that direction. On a superlattice under 10 Å across, a low mode with * can be off by half or more, as one was in our test of HfVGe."], "caution": "The crystal's structure or ground state is in some doubt; see the notes after the results.", "structure": {"cell": {"a": 4.548, "c": 8.881}, "sites": [["Ba", "2g", 0, 0, 0.2468], ["Ag", "1c", "1/3", "2/3", 0], ["Ag", "1f", "2/3", "1/3", 0.5], ["As", "1d", "1/3", "2/3", 0.5], ["P", "1e", "2/3", "1/3", 0]], "relaxed_in": "r²SCAN+rVV10", "starting_structure": "a calculated one from the Open Quantum Materials Database"}, "values": {"has_imaginary_modes": false, "highest_frequency_cm-1": 257, "optical_frequencies_at_gamma_cm-1": [71, 71, 71, 71, 80, 86, 97, 97, 110, 129, 158, 175, 175, 203, 203], "highest_longitudinal_frequency_at_gamma_cm-1": 231, "frequencies_at_zone_boundary_cm-1": {"A": [39, 39, 42, 42, 59, 62, 89, 89, 92, 92, 92, 114, 146, 176, 176, 194, 203, 203], "M": [54, 62, 72, 73, 74, 79, 87, 88, 90, 102, 108, 115, 127, 134, 188, 192, 238, 257], "L": [65, 67, 68, 72, 73, 79, 80, 85, 89, 106, 109, 119, 123, 134, 188, 192, 239, 257]}, "dispersion_cm-1": {"(ζ, 0, 0)": {"ζ = 0": [0, 0, 0, 71, 71, 71, 71, 80, 86, 97, 103, 110, 129, 158, 175, 183, 203, 231], "ζ = 1/8*": [25, 26, 45, 69, 71, 72, 76, 83, 90, 95, 102, 109, 125, 151, 178, 186, 209, 236], "ζ = 1/4*": [46, 47, 65, 72, 75, 77, 84, 84, 92, 100, 101, 106, 120, 140, 184, 188, 221, 245], "ζ = 3/8*": [57, 58, 67, 72, 75, 78, 85, 89, 96, 101, 106, 112, 122, 134, 188, 190, 234, 254], "ζ = 1/2": [54, 62, 72, 73, 74, 79, 87, 88, 90, 102, 108, 115, 127, 134, 188, 192, 238, 257]}, "(ζ, ζ, 0)": {"ζ = 0": [0, 0, 0, 71, 71, 71, 71, 80, 86, 97, 103, 110, 129, 158, 175, 183, 203, 231], "ζ = 1/6*": [53, 53, 64, 73, 74, 75, 87, 92, 95, 99, 101, 105, 117, 137, 184, 190, 226, 248], "ζ = 1/4*": [59, 67, 68, 71, 75, 78, 89, 91, 98, 99, 111, 113, 120, 134, 182, 197, 241, 254], "ζ = 1/3*": [59, 65, 70, 76, 80, 80, 87, 87, 98, 103, 110, 116, 125, 134, 179, 200, 248, 254], "ζ = 1/2": [54, 62, 72, 73, 74, 79, 87, 88, 90, 102, 108, 115, 127, 134, 188, 192, 238, 257]}, "(0, 0, ζ)": {"ζ = 0": [0, 0, 0, 71, 71, 71, 71, 82, 93, 97, 97, 129, 134, 175, 175, 195, 203, 203], "ζ = 1/8*": [11, 11, 16, 64, 64, 77, 77, 81, 93, 97, 97, 125, 138, 175, 175, 195, 203, 203], "ζ = 1/4*": [21, 21, 32, 57, 57, 78, 82, 82, 92, 96, 96, 119, 142, 175, 175, 195, 203, 203], "ζ = 3/8*": [31, 31, 47, 49, 49, 71, 86, 86, 92, 94, 94, 115, 145, 176, 176, 195, 203, 203], "ζ = 1/2": [39, 39, 42, 42, 59, 62, 89, 89, 92, 92, 92, 114, 146, 176, 176, 194, 203, 203]}}, "density_of_states": {"bin_width_cm-1": 20, "percent_of_modes": [0, 1, 7, 23, 22, 16, 7, 1, 1, 10, 1, 4, 6]}, "mean_frequency_cm-1": 116, "mean_frequency_by_element_cm-1": {"Ba": 87, "Ag": 94, "As": 137, "P": 199}, "debye_temperature_of_the_mean_frequency_K": 223, "widest_gap_cm-1": 0, "zero_point_energy_meV_per_atom": 21.7, "vibrational_free_energy_meV_per_atom": {"50 K": 21, "100 K": 14, "200 K": -13, "298 K": -52, "600 K": -215, "1000 K": -490}, "vibrational_entropy_J_per_K_mol_atoms": {"50 K": 6.8, "100 K": 18.0, "200 K": 33.0, "298 K": 42.5, "600 K": 59.7, "1000 K": 72.3}, "isochoric_heat_capacity_J_per_K_mol_atoms": {"50 K": 12.2, "100 K": 19.5, "200 K": 23.3, "298 K": 24.2, "600 K": 24.7, "1000 K": 24.9}, "isochoric_specific_heat_at_298_K_J_per_g_K": 0.243, "mean_on_site_force_constant_N_per_m": {"Ba": 66, "Ag": 65, "As": 96, "P": 78}, "rms_displacement_along_one_axis_at_298_K_Å": {"Ba": 0.097, "Ag": 0.106, "As": 0.101, "P": 0.1}, "rms_displacement_along_one_axis_at_0_K_Å": {"Ba": 0.039, "Ag": 0.043, "As": 0.045, "P": 0.056}, "rms_displacement_by_axis_at_298_K_Å": {"Ba": {"c": 0.095, "perpendicular to c": 0.098}, "Ag": {"c": 0.112, "perpendicular to c": 0.102}, "As": {"c": 0.129, "perpendicular to c": 0.084}, "P": {"c": 0.123, "perpendicular to c": 0.086}}}, "ground_state": {"method": "r²SCAN+rVV10", "program": "dft", "energy_above_hull_meV_per_atom": 4, "magnetic_order": "none"}, "notes_on_the_results": {"notes": ["The zone's boundary is listed only where a wave doubles the cell. The softest mode there has 44% of its kinetic energy on Ba, 35% on Ag and 21% on As, and moves the atoms mostly perpendicular to c.", "The spectrum has no gap wider than 6 cm⁻¹.", "The remaining notes are on the crystal's structure and ground state.", "In r²SCAN+rVV10, a gap as narrow as this crystal's is often half the real one, or less."]}, "run_times": {"this_property": ["r²SCAN+rVV10 single point (6 atoms, 600 k-points): 21 s on 4 vCPUs (AMD EPYC).", "r²SCAN+rVV10 single point, 26 runs: from 17 s (6 atoms, 600 k-points) to 50 s (12 atoms, 300 k-points) on 16 vCPUs (AMD EPYC), summing to 13 min.", "r²SCAN DFPT permittivity and Born charges with their ground state (6 atoms, 320 k-points, further k-points of its own for the field's response): 43 s on 16 vCPUs (AMD EPYC).", "phonopy, phonon spectrum and thermal properties from given force constants (6 atoms): 2 s on 4 vCPUs (AMD EPYC).", "phonopy, phonon density of states from given force constants (6 atoms): 2 s on 4 vCPUs (AMD EPYC).", "phonopy, phonon dispersion from given force constants (6 atoms): 2 s on 4 vCPUs (AMD EPYC).", "Together these used 3.7 vCPU-hours."]}}